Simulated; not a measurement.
{"formula": "CaYPtZn", "space_group": "Amm2", "property": "Bader charges", "method": {"name": "r²SCAN, with Bader's analysis of the density", "program": "our DFT code", "known_error": "In our tests on over 100 crystals, our DFT code's and VASP's mean charges of an element differed by 0.01 e in the median, and by about 0.3 e at most, in perchlorates, where our DFT code's match a calculation with all the electrons."}, "notes": ["A Bader charge is not an oxidation state: in a salt it's usually smaller, and in an alloy it also counts how the atoms share the space.", "Our own script averages the atoms' charges, and gives any maximum of the density on a bond between two like atoms of a non-metal or metalloid to those atoms.", "Electrons between the atoms, as in an electride, count as an atom's unless the density has a maximum there.", "The values leave out spin–orbit coupling."], "values": {"mean_charges_e": {"Ca": 1.34, "Y": 1.62, "Pt": -2.06, "Zn": -0.9}, "mean_basin_volumes_Å3": {"Ca": 14.6, "Y": 17.8, "Pt": 34.3, "Zn": 26.7}}, "structure": {"cell": {"a": 4.182, "b": 3.962, "c": 11.268}, "sites": [["Ca", "2a", 0, 0, 0], ["Y", "2b", 0.5, 0, 0.2866], ["Pt", "2a", 0, 0, 0.7232], ["Zn", "2b", 0.5, 0, 0.5791]], "relaxed_in": "r²SCAN", "starting_structure": "a calculated one from the Alexandria database"}, "ground_state": {"method": "r²SCAN", "program": "our DFT code", "energy_above_hull_meV_per_atom": 43, "magnetic_order": "none"}, "run_times": {"this_property": ["Our DFT code, r²SCAN single point with Bader charges (4 atoms, 2,304 k-points): 54 s on 4 vCPUs (AMD EPYC)."]}}